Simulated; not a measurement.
{"series": "Crystals of M(C6H6NO)2(OtBu)2 (C6H6NO is [O-]Cc1ccccn1; OtBu is CC(C)(C)[O-])", "what_changes": "the metal M, or the crystal's form", "about": "These values are gathered from the members' own records, and the series may have further members that aren't given here. A pair of members is compared in the methods that have both. The methods disagree on it if two put it in opposite orders, each by more than any stated margin, and it's otherwise too close to tell if one is within that margin. Signs are counted likewise. A percentage is null where the mean size is within the margin. Agreement between methods doesn't show that they're right.", "quantities": [{"quantity": "the static energy of sublimation, in kJ/mol", "methods_and_checks": ["Plane-wave PAW DFT in VASP 6.6.1, at 520 eV, without spin–orbit coupling. rev-vdW-DF2 relaxed the crystal, with its cell and in its starting symmetry unless a mode at Γ proved clearly unstable, and the free molecule. r²SCAN-D4, r²SCAN+rVV10 and, in all but the dearest crystals, PBE0-D4 are single points on those structures. The compound is taken to stay this crystal and to evaporate whole: melting, other crystal forms, the loss of a ligand and decomposition weren't calculated, so a value doesn't show that it can be sublimed. In a check against measurements, rev-vdW-DF2 met our marks for enthalpies and temperatures, but missed our mark for changes between like compounds. They're mostly halides, carbonyls, cyclopentadienyls and β-diketonates, with no amide or alkoxide. Some vibrations, single points and gases' shapes were redone after its first scores. On 69 measured crystals the enthalpy's mean error was 13% in rev-vdW-DF2, 13% in r²SCAN-D4, 19% in r²SCAN+rVV10 and 11% in PBE0-D4, with biases of +8%, +3%, +17% and +3%. Part of that is the measurements', as two of one compound differ by 13% on average, in the 39 that have several. In rev-vdW-DF2 the change between 92 like pairs was off by 14 kJ/mol (81% of its mean size), with the right sign in 40 of the 53 changes of 10 kJ/mol or more. On 29, the kelvins at which a measured pressure is reached were off by 8%, 12%, 8% and 12%, in that order of methods, and the pressures by a mean 1.0, 1.6, 1.0 and 1.7 powers of ten. For the 16 metal-organics, hypothetical packings included, log10 of the calculated pressure over the measured one averaged +1.2, +1.9, +0.1 and +2.4, and 9 M(acac)3's entropies of sublimation were 12 to 20% too high, which r²SCAN+rVV10's high enthalpies offset. Hypothetical packings were off by 24% in 25 enthalpies and 15% in 6 temperatures, in rev-vdW-DF2. The worst temperature, ZrBr4's, was off by -44%."], "members": [{"member": "Ti(C6H6NO)2(OtBu)2 in P2_1/c, COD 4307347", "rev-vdW-DF2": 148.8, "r²SCAN-D4": 138.7, "r²SCAN+rVV10": 156.2, "PBE0-D4": 135.4}, {"member": "Zr(C6H6NO)2(OtBu)2 in P2_1/c, hypothetical, packed as its analogue in COD 4307347", "rev-vdW-DF2": 154.1, "r²SCAN-D4": 144.1, "r²SCAN+rVV10": 162.0, "PBE0-D4": 140.1}, {"member": "Hf(C6H6NO)2(OtBu)2 in P2_1/c, hypothetical, packed as its analogue in COD 4307347", "rev-vdW-DF2": 155.9, "r²SCAN-D4": 144.3, "r²SCAN+rVV10": 163.5, "PBE0-D4": 141.5}], "agreement": {"margin": 2.0, "all methods": {"on_each_member's_sign": {"agree": 3, "disagree": 0}, "on_each_pair's_order": {"agree": 2, "disagree": 0, "too_close_to_tell": 1}}, "r²SCAN-D4 against rev-vdW-DF2": {"on_each_member's_sign": {"agree": 3, "disagree": 0}, "on_each_pair's_order": {"agree": 2, "disagree": 0, "too_close_to_tell": 1}, "mean_difference": -10.6, "mean_absolute_difference_as_percent_of_the_mean_size": 6.9, "mean_absolute_difference_in_changes_between_members_as_percent_of_their_mean_size": 22.5}, "r²SCAN+rVV10 against rev-vdW-DF2": {"on_each_member's_sign": {"agree": 3, "disagree": 0}, "on_each_pair's_order": {"agree": 2, "disagree": 0, "too_close_to_tell": 1}, "mean_difference": 7.63, "mean_absolute_difference_as_percent_of_the_mean_size": 5.0, "mean_absolute_difference_in_changes_between_members_as_percent_of_their_mean_size": 7.0}, "PBE0-D4 against rev-vdW-DF2": {"on_each_member's_sign": {"agree": 3, "disagree": 0}, "on_each_pair's_order": {"agree": 2, "disagree": 0, "too_close_to_tell": 1}, "mean_difference": -13.9, "mean_absolute_difference_as_percent_of_the_mean_size": 9.1, "mean_absolute_difference_in_changes_between_members_as_percent_of_their_mean_size": 14.1}}}]}